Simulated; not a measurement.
{"material": "amorphous P₀.₇Hf₀.₃O₂.₃₅ on 4H-SiC", "family": "amorphous insulators on GaN and silicon carbide", "design": {"channel": "4H-SiC", "host": "P", "guest": "Hf", "share": 0.3, "nitrogen": 0}, "what": "one cell of amorphous P₀.₇Hf₀.₃O₂.₃₅", "formula": "Hf10O75P22", "method": "Quenched from the melt with the learned potential PET-MAD, which also gave the vibrations, and relaxed with its cell in r²SCAN (our DFT code). The gap with vibrations is from one snapshot, so its difference from the gap at rest is noisy. A gap is at Γ. It passes over one filled level for every 20 anions, and up to as many empty ones that are spread over fewer than ten atoms. The optical permittivity is from r²SCAN in VASP.", "check_against_measurements": {"summary": "Barriers for holes were compared with 18 photoemission values from three groups, mostly of simple oxides on GaN. A change of insulator within one group's values was 0.63 eV off, against 1.03 eV for predicting no change, but among the metal oxides alone it was hardly better than predicting no change. Barriers for electrons failed the same check (1.6 eV off, no better than no change), and oxynitrides, the interface's own dipole and the other properties are unchecked.", "properties": {"barrier for holes": {"bar": "missed, with an error in a change of 0.63 eV, where 0.5 was allowed and predicting no change gives 1.03", "least_change_taken_as_resolved": "0.65 eV"}}, "failed": {"barrier for electrons": "an error in a change of 1.63 eV, against a bar of 0.50 and 1.60 for predicting no change"}}, "known_limit": "Against 12 measured cases on GaN and SiC, ten of this method's conduction edges were within about 0.8 eV, as often high as low. MgO's was about 3 eV too low, and that of an oxide of Al and Ti 1.5 eV too high. So a change in the barrier for electrons between insulators was no better than predicting none.", "caveats": ["By our own rule, a cell is partly crystallised if its cations' strongest Bragg peak is over half a perfect crystal's. Glassy ones have 0.15 to 0.4 of it, and some lie between.", "The hybrid's gaps of these glasses can miss those of real films by about 2 eV either way. Silica's is 9.9 eV against a measured 8.9 (Afanas'ev and Stesmans, 2000), and MgO's barriers on GaN are 2.3 eV for holes and 0.1 for electrons, against a measured 1.2 and 2.8 (Supardan and colleagues, 2019)."], "quench_ps": 13.8, "partly_crystallised": false, "density_g_cm3": 3.133, "optical_permittivity_zz": 2.301, "gap_ev": {"r2scan": 5.592, "hse06": 6.784, "dielectric_dependent_pbe0": 9.483, "dielectric_dependent_pbe0_with_vibrations": 8.569}, "cations": {"Hf": {"anions_around": 6.1, "median_bond_angstrom": 2.076}, "P": {"anions_around": 4.0, "median_bond_angstrom": 1.535}}, "largest_force_left_ev_angstrom": 0.2, "structure_from_learned_potential": {"lattice_angstrom": [[12.613, 0.0, 0.0], [0.0, 12.613, 0.0], [0.0, 0.0, 12.613]], "sites_fractional": [["P", 0.0442, 0.6171, 0.6369], ["Hf", 0.5978, 0.5661, 0.8151], ["P", 0.2939, 0.0919, 0.0372], ["O", 0.3901, 0.7709, 0.6051], ["P", 0.949, 0.5891, 0.8377], ["O", 0.0844, 0.5042, 0.6502], ["Hf", 0.2832, 0.6598, 0.5563], ["O", 0.1296, 0.6928, 0.5947], ["O", 0.4179, 0.1069, 0.7504], ["O", 0.2088, 0.134, 0.9643], ["O", 0.5393, 0.6741, 0.9681], ["P", 0.8062, 0.9774, 0.1947], ["O", 0.8771, 0.9056, 0.1296], ["O", 0.9467, 0.6262, 0.5674], ["O", 0.1959, 0.0929, 0.3379], ["O", 0.0383, 0.3404, 0.0068], ["O", 0.3889, 0.0783, 0.9653], ["O", 0.4653, 0.9583, 0.1458], ["Hf", 0.1245, 0.3737, 0.751], ["P", 0.1176, 0.3116, 0.4789], ["Hf", 0.0959, 0.4031, 0.1455], ["P", 0.3205, 0.5604, 0.8113], ["O", 0.3259, 0.8146, 0.089], ["O", 0.3839, 0.2945, 0.9752], ["O", 0.1249, 0.7182, 0.0264], ["O", 0.1721, 0.4791, 0.2728], ["O", 0.9432, 0.7118, 0.1207], ["Hf", 0.7232, 0.4697, 0.0654], ["P", 0.5064, 0.7679, 0.6323], ["O", 0.6979, 0.6895, 0.8706], ["O", 0.2068, 0.2507, 0.7835], ["O", 0.5941, 0.4764, 0.1532], ["O", 0.3246, 0.891, 0.2739], ["O", 0.4967, 0.729, 0.1592], ["O", 0.2883, 0.6203, 0.7104], ["O", 0.4022, 0.547, 0.5411], ["P", 0.852, 0.4339, 0.2396], ["O", 0.7703, 0.3598, 0.1906], ["P", 0.3594, 0.914, 0.1489], ["P", 0.5247, 0.9672, 0.5079], ["O", 0.0489, 0.5442, 0.0863], ["O", 0.2223, 0.2853, 0.4157], ["O", 0.3717, 0.5565, 0.1325], ["O", 0.9858, 0.3138, 0.8191], ["P", 0.1546, 0.1999, 0.3341], ["P", 0.5235, 0.1003, 0.6921], ["O", 0.1195, 0.305, 0.5963], ["O", 0.5906, 0.4098, 0.7251], ["O", 0.2415, 0.3665, 0.0871], ["O", 0.8373, 0.4714, 0.3561], ["P", 0.6603, 0.712, 0.9827], ["O", 0.6617, 0.7105, 0.2678], ["O", 0.8174, 0.0909, 0.2081], ["O", 0.8544, 0.4009, 0.9596], ["O", 0.9495, 0.6525, 0.9413], ["O", 0.3097, 0.6301, 0.9102], ["O", 0.6117, 0.9834, 0.4358], ["O", 0.7379, 0.6284, 0.4855], ["O", 0.4833, 0.0636, 0.5742], ["O", 0.131, 0.259, 0.2343], ["P", 0.3841, 0.8432, 0.3705], ["O", 0.4974, 0.6111, 0.3196], ["O", 0.4974, 0.805, 0.3401], ["P", 0.6472, 0.6026, 0.5554], ["P", 0.5096, 0.3317, 0.6922], ["P", 0.4717, 0.4602, 0.4983], ["O", 0.4121, 0.9327, 0.453], ["O", 0.5484, 0.88, 0.5976], ["O", 0.8497, 0.555, 0.7904], ["O", 0.6111, 0.0379, 0.7317], ["O", 0.5611, 0.2206, 0.6665], ["O", 0.4153, 0.3141, 0.7618], ["Hf", 0.3342, 0.1991, 0.8524], ["P", 0.1304, 0.52, 0.3763], ["P", 0.5439, 0.7088, 0.2661], ["O", 0.6851, 0.8146, 0.0382], ["O", 0.0206, 0.6554, 0.7563], ["O", 0.8611, 0.7279, 0.3178], ["O", 0.7203, 0.6347, 0.0617], ["O", 0.267, 0.995, 0.1108], ["O", 0.3155, 0.1807, 0.1248], ["O", 0.5346, 0.7317, 0.7393], ["O", 0.6729, 0.5848, 0.6684], ["O", 0.0531, 0.2229, 0.4196], ["O", 0.84, 0.5341, 0.17], ["P", 0.0272, 0.6612, 0.0515], ["Hf", 0.3919, 0.677, 0.0421], ["Hf", 0.465, 0.4767, 0.2279], ["O", 0.0228, 0.4878, 0.8706], ["O", 0.5629, 0.695, 0.5435], ["O", 0.2448, 0.4643, 0.8155], ["O", 0.5906, 0.5015, 0.505], ["O", 0.6459, 0.4771, 0.9289], ["O", 0.2197, 0.5584, 0.4457], ["O", 0.3135, 0.7607, 0.4186], ["P", 0.9636, 0.3778, 0.9205], ["Hf", 0.7967, 0.7579, 0.1745], ["O", 0.4182, 0.3337, 0.1715], ["O", 0.4654, 0.3624, 0.5751], ["Hf", 0.8827, 0.6155, 0.4122], ["O", 0.964, 0.3871, 0.233], ["P", 0.3405, 0.2993, 0.0877], ["O", 0.7279, 0.9031, 0.2453], ["O", 0.4511, 0.4194, 0.3892], ["O", 0.4382, 0.5312, 0.8044], ["O", 0.0397, 0.5964, 0.3664], ["O", 0.0763, 0.4219, 0.4417]]}, "structure_after_r2scan": {"lattice_angstrom": [[12.292, -0.941, 0.225], [-0.941, 12.718, 0.231], [0.225, 0.231, 12.509]], "sites_fractional": [["P", 0.0328, 0.6003, 0.6524], ["Hf", 0.5942, 0.5786, 0.8067], ["P", 0.2941, 0.0796, 0.0474], ["O", 0.3998, 0.7772, 0.6071], ["P", 0.984, 0.5952, 0.8898], ["O", 0.062, 0.4903, 0.6725], ["Hf", 0.2867, 0.6537, 0.5623], ["O", 0.1308, 0.6799, 0.607], ["O", 0.3751, 0.1048, 0.7419], ["O", 0.1984, 0.0886, 0.9769], ["O", 0.5454, 0.6858, 0.9519], ["P", 0.8193, 0.909, 0.0285], ["O", 0.8956, 0.8239, 0.01], ["O", 0.937, 0.6069, 0.5813], ["O", 0.0822, 0.0686, 0.3574], ["O", 0.9899, 0.3352, 0.0381], ["O", 0.3944, 0.1002, 0.9725], ["O", 0.4982, 0.0116, 0.1646], ["Hf", 0.1015, 0.3559, 0.769], ["P", 0.065, 0.2919, 0.5016], ["Hf", 0.0746, 0.3882, 0.1674], ["P", 0.316, 0.5541, 0.8173], ["O", 0.4042, 0.8514, 0.0591], ["O", 0.3469, 0.2978, 0.9768], ["O", 0.2252, 0.7074, 0.0801], ["O", 0.1619, 0.457, 0.2958], ["O", 0.0239, 0.714, 0.1243], ["Hf", 0.7242, 0.498, 0.0466], ["P", 0.52, 0.7825, 0.6285], ["O", 0.7156, 0.7001, 0.8511], ["O", 0.1758, 0.2386, 0.8039], ["O", 0.59, 0.4974, 0.1379], ["O", 0.363, 0.8643, 0.2588], ["O", 0.5254, 0.7368, 0.1525], ["O", 0.2835, 0.6139, 0.7179], ["O", 0.4004, 0.5491, 0.5488], ["P", 0.8321, 0.465, 0.2394], ["O", 0.7467, 0.3908, 0.1851], ["P", 0.4054, 0.9319, 0.1445], ["P", 0.5384, 0.9878, 0.5071], ["O", 0.092, 0.5373, 0.0991], ["O", 0.1598, 0.2574, 0.4298], ["O", 0.3695, 0.5635, 0.1409], ["O", 0.9555, 0.2982, 0.8468], ["P", 0.066, 0.1783, 0.3579], ["P", 0.4906, 0.1032, 0.6946], ["O", 0.0787, 0.2882, 0.619], ["O", 0.5907, 0.4181, 0.7175], ["O", 0.2098, 0.3363, 0.1112], ["O", 0.808, 0.5017, 0.3535], ["P", 0.6717, 0.7297, 0.9588], ["O", 0.698, 0.7222, 0.2583], ["O", 0.8424, 0.0153, 0.9802], ["O", 0.8157, 0.3843, 0.9636], ["O", 0.0839, 0.66, 0.9417], ["O", 0.319, 0.6218, 0.9149], ["O", 0.6307, 0.0458, 0.4464], ["O", 0.7491, 0.667, 0.4764], ["O", 0.4653, 0.0519, 0.5784], ["O", 0.0492, 0.244, 0.2599], ["P", 0.4206, 0.8322, 0.3607], ["O", 0.5164, 0.6164, 0.3152], ["O", 0.5388, 0.8105, 0.3337], ["P", 0.6521, 0.6282, 0.5482], ["P", 0.5007, 0.3351, 0.6889], ["P", 0.4643, 0.47, 0.4995], ["O", 0.4405, 0.9283, 0.4368], ["O", 0.5732, 0.8979, 0.5867], ["O", 0.8761, 0.5957, 0.9423], ["O", 0.5708, 0.0526, 0.7506], ["O", 0.5394, 0.2266, 0.6589], ["O", 0.404, 0.3109, 0.7664], ["Hf", 0.3084, 0.1916, 0.8566], ["P", 0.1193, 0.501, 0.3959], ["P", 0.5767, 0.7161, 0.2569], ["O", 0.6964, 0.8489, 0.9792], ["O", 0.9967, 0.6378, 0.7696], ["O", 0.912, 0.7372, 0.3104], ["O", 0.7212, 0.6689, 0.0511], ["O", 0.2906, 0.9787, 0.1231], ["O", 0.2953, 0.1688, 0.1345], ["O", 0.5483, 0.746, 0.735], ["O", 0.6798, 0.6077, 0.6607], ["O", 0.9755, 0.2072, 0.4546], ["O", 0.8434, 0.5675, 0.1638], ["P", 0.1076, 0.6571, 0.0724], ["Hf", 0.3935, 0.6889, 0.0469], ["Hf", 0.4611, 0.485, 0.225], ["O", 0.008, 0.4759, 0.8893], ["O", 0.5706, 0.7123, 0.5393], ["O", 0.2288, 0.454, 0.8301], ["O", 0.5899, 0.5226, 0.5007], ["O", 0.6395, 0.4916, 0.9179], ["O", 0.2108, 0.5371, 0.469], ["O", 0.3431, 0.7422, 0.4145], ["P", 0.9295, 0.3646, 0.9413], ["Hf", 0.8547, 0.743, 0.1604], ["O", 0.4004, 0.3398, 0.17], ["O", 0.453, 0.3683, 0.576], ["Hf", 0.8944, 0.6292, 0.4173], ["O", 0.9389, 0.4193, 0.2466], ["P", 0.3157, 0.2913, 0.0955], ["O", 0.797, 0.8876, 0.151], ["O", 0.4368, 0.4297, 0.392], ["O", 0.4314, 0.5276, 0.7965], ["O", 0.0442, 0.5824, 0.3798], ["O", 0.0419, 0.4037, 0.4627]]}, "run_times": ["r²SCAN and HSE06 on the channel's crystal in our DFT code (8 atoms): 8 s on 16 vCPUs (Intel Xeon).", "melt, quench and vibrations of the glass with PET-MAD, 6 runs (107 atoms): 994 to 3,502 s each on 4 vCPUs (AMD EPYC, Intel Xeon).", "r²SCAN relaxation of the glass in our DFT code, 6 runs (107 atoms): 301 to 985 s each on 16 vCPUs (AMD EPYC, Intel Xeon).", "levels of the glass in our DFT code, once with HSE06 and twice with dielectric-dependent PBE0, 6 runs (107 atoms): 343 to 1,251 s each on 16 vCPUs (AMD EPYC, Intel Xeon).", "melt and quench of the insulator on the channel with PET-MAD, 10 runs (277 atoms): 511 to 1,901 s each on 16 vCPUs (AMD EPYC, Intel Xeon).", "r²SCAN relaxation of the stack in our DFT code, 10 runs (373 atoms): 292 to 598 s each on 16 vCPUs (Intel Xeon)."]}